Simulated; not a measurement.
{"formula": "CaAu2In3", "space_group": "Pmc2_1", "property": "Mössbauer parameters", "of": {"nucleus": "197Au"}, "method": {"name": "r²SCAN", "program": "dft", "known_error": "Those of linear gold(I) were 11 to 38% too small, and those of square-planar gold(III) up to 1.9 mm/s off, most of all where the measured one is near zero."}, "notes": ["Spin–orbit coupling is left out, which can move the gradients at and beside Au and In. In our tests it moved some heavy elements' by next to nothing, and Bi's in Bi₂Se₃ by over half.", "The line was fitted to shifts from −1.47 to +2.45 mm/s, so one outside that range may be further off."], "caution": "Some of these results are doubtful; see the notes after them.", "structure": {"cell": {"a": 4.345, "b": 8.368, "c": 7.605}, "sites": [["Ca", "2a", 0, 0.0855, 0], ["Au", "2a", 0, 0.388, 0.2296], ["Au", "2b", 0.5, 0.1228, 0.7113], ["In", "2a", 0, 0.3098, 0.6004], ["In", "2b", 0.5, 0.1922, 0.3307], ["In", "2b", 0.5, 0.4102, 0.9403]], "relaxed_in": "r²SCAN", "starting_structure": "a calculated one from the Alexandria database"}, "values": {"sites": {"Au1": {"isomer_shift_mm_per_s": null, "quadrupole_splitting_mm_per_s": 1.87, "Vzz_1e21_V_per_m2": 16.8, "asymmetry": 0.56, "Vzz_axis": "at 75° to its shortest bond (to In)"}, "Au2": {"isomer_shift_mm_per_s": null, "quadrupole_splitting_mm_per_s": -1.18, "Vzz_1e21_V_per_m2": -11.1, "asymmetry": 0.11, "Vzz_axis": "towards a neighbouring In"}}}, "ground_state": {"method": "r²SCAN", "program": "dft", "energy_above_hull_meV_per_atom": 32, "magnetic_order": "none"}, "notes_on_the_results": {"notes": ["The parameters are for atoms at rest. Velocities are for the γ ray of 77.3 keV. The splitting has the sign of eQVzz, for the ground level's tabulated quadrupole moment Q of +547 mb (Stone, IAEA, INDC(NDS)-0833, 2021). A site's number counts its element's sites in the structure's order.", "At Au1 the isomer shift comes out as +4.22 mm/s.", "At Au2 the isomer shift comes out as +4.37 mm/s.", "At Au2, a coarser mesh of k-points changes the quadrupole splitting by 0.07 mm/s.", "By Löwdin's projections in the DFT code, Au1's d orbitals hold 9.62 electrons, and dxy + dx²−y² − (dxz + dyz)/2 − dz² is −0.03, with z along the axis of Vzz; Au2's d orbitals hold 9.65 electrons, and dxy + dx²−y² − (dxz + dyz)/2 − dz² is 0.00, with z along the axis of Vzz. These counts move charge from anions to cations, so they compare only between sites with like neighbours, and to about 0.03 electron. A positive imbalance makes Vzz more positive, but uneven p orbitals, which aren't counted, often outweigh it.", "The isomer shift is against a source in Pt, from the density at the nucleus by a straight line that is fitted to the measured shifts of 12 sites. It misses those by nearly a fifth of their range, so the shift isn't given as a value."]}, "run_times": {"this_property": ["r²SCAN single point with electric field gradients (12 atoms, 720 k-points): 1.8 min on 4 vCPUs (Intel Xeon).", "r²SCAN single point with electric field gradients on a coarser k-mesh as a check (12 atoms, 320 k-points): 73 s on 4 vCPUs (Intel Xeon).", "r²SCAN single point (12 atoms, 320 k-points): 26 s on 16 vCPUs (AMD EPYC).", "Together these used 19 vCPU-minutes."]}}